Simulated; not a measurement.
{"formula": "HoVO3", "space_group": "P2_1/c", "property": "orbital make-up of the electronic states", "method": {"name": "r²SCAN+U (U = 1 eV on V), with Löwdin's projections of the states", "program": "our DFT code", "known_error": "In our tests on eleven compounds of Cr to Ni, VASP's U, which acts on other orbitals than our DFT code's, gave the d states 1 to 9 points more of the valence edge, in one made the lowest empty state another band's, and moved the d states' centre up by up to 0.4 eV and the anion's p down by up to 0.6 in the five where those were compared, while another choice of orbitals often changes a share by 10 to 60% of itself."}, "notes": ["Our DFT code projects the states on free atoms' orbitals, made orthogonal by Löwdin's method, and our own script averages over energy, so counts and shares are approximate.", "A shell's centre is the mean energy of the middle 80% of its filled states, over all its element's atoms, and its marks are the means around their 10% and 90% points. Its count includes its share of the bonds, so a formally empty shell has one too.", "What a shell has below the lowest energy that is counted, as in the 2s bands of N, O and F, is left out, so its count can be short.", "Energies are from the valence-band top, and states are counted down to −12 eV. A shell may have gaps between its marks, so its centre is a mean and needn't be a level. Weight in a distant band can pull a mark far out, and the centre too.", "The U lowers the filled states of the shell that it acts on and raises the empty ones, so these figures depend on its size.", "The shares of the highest filled and the lowest empty state are means over any states that are degenerate with them. Those within 0.3 eV can differ, since a flatter band nearby can outweigh that state.", "The rest of the states lies in shells that aren't named, such as most elements' outer s, or in no orbital, as between the atoms. Most metals' empty p shells aren't projected on, so their neighbours' counts and shares take in part of that weight.", "The d shell of Ho is wide enough to take in part of the neighbours' states, so its weight in the filled states can be too high.", "The remaining notes are on the crystal's structure and ground state.", "Ho is calculated as trivalent, with its 4f electrons held in the core, so their moment and levels are left out. Its PAW file is pslibrary's, regenerated with an added f projector that was set by agreement with VASP.", "In our tests on oxides, the gap in r²SCAN with a U missed measured ones by 0.5 eV on average, and was about as often too wide as too narrow.", "r²SCAN+U can choose the wrong magnetic order, or give one to a crystal that really has none.", "With a U, an order of the d orbitals can distort a crystal far more than it really does."], "caution": "The crystal's structure or ground state is in some doubt; see the notes after the results.", "values": {"filled_shells": {"Ho 5d": {"electrons_per_atom": 1.2, "centre_eV": -4.79, "lower_mark_eV": -6.2, "upper_mark_eV": -2.9}, "V 3d": {"electrons_per_atom": 3.1, "centre_eV": -2.47, "lower_mark_eV": -5.8, "upper_mark_eV": -0.1}, "O 2p": {"electrons_per_atom": 5.0, "centre_eV": -4.23, "lower_mark_eV": -6.0, "upper_mark_eV": -2.7}}, "shares_within_0.3_eV_of_the_valence_band_top_percent": {"V 3d": 76, "O 2p": 21, "Ho 5d": 2, "the rest": 1}, "shares_within_0.3_eV_of_the_conduction_band_bottom_percent": {"V 3d": 85, "O 2p": 11, "Ho 5d": 3, "the rest": 1}, "shares_of_the_highest_filled_state_percent": {"V 3d": 76, "O 2p": 22, "Ho 5d": 1, "the rest": 1}, "shares_of_the_lowest_empty_state_percent": {"V 3d": 89, "O 2p": 7, "Ho 5d": 3, "the rest": 1}}, "structure": {"cell": {"a": 7.498, "b": 5.249, "c": 5.638, "beta": 90.06}, "sites": [["Ho", "4e", 0.2501, 0.0228, 0.4273], ["V", "2a", 0, 0, 0], ["V", "2b", 0.5, 0, 0], ["O", "4e", 0.0578, 0.1941, 0.6889], ["O", "4e", 0.2502, 0.6157, 0.541], ["O", "4e", 0.4402, 0.1837, 0.7005]], "relaxed_in": "r²SCAN+U (U = 1 eV on V)", "starting_structure": "a measured one from the Crystallography Open Database"}, "ground_state": {"method": "r²SCAN+U", "program": "our DFT code", "energy_above_hull_meV_per_atom": 0, "magnetic_order_without_4f_moments": "antiferromagnetic"}, "notes_on_the_results": {"notes": ["The remaining notes are on the crystal's structure and ground state.", "The crystal's structure is within 0.1 Å of space group Pnma.", "The crystal's relaxation began in space group Pnma with 20 atoms in the primitive cell, and didn't keep that symmetry.", "The electrons with a U may settle in several states, and this is the lowest that a search found in this cell."]}, "run_times": {"this_property": ["Our DFT code, r²SCAN+U single point with density of states (20 atoms, 100 k-points, 880-point k-mesh for the density of states, spin-polarised): 5.6 min on 16 vCPUs (Intel Xeon)."]}}